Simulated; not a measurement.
{"formula": "C10H16CoO10", "space_group": "P-1", "property": "lattice thermal conductivity", "of": {"temperature_K": 300}, "method": {"name": "the phonons' Boltzmann equation with three-phonon, four-phonon and isotope scattering but none by spins, and wave-like tunnelling between branches, on forces from r²SCAN+U+rVV10", "program": "The DFT code, phono3py 4.13 and FourPhonon 1.3, with our own scripts for the force constants", "known_error": "In our tests near 300 K, some in PBEsol, crystals that were too anharmonic for this method or had imaginary modes came out at 0.3 to 4 times the measured value."}, "notes": ["The forces are those of the ferromagnetic state that was calculated, at 0 K. Heat that the spins carry is left out, and so is their scattering of phonons. That scattering would lower the lattice's part, above all where the spins are disordered. In our test at 300 K, MnF₂, MnO and MnTe, and NiO and Fe₂O₃ with a U, came out at 0.7 to 1.4 times their measured conductivities, but Cr₂O₃ at 3.4 times.", "An element's sites are numbered in the order in which the structure lists them.", "Wavevectors q are in the reciprocal axes of the conventional cell.", "The remaining notes are on the crystal's structure and ground state.", "In our tests on oxides, the gap in r²SCAN with a U missed measured ones by 0.5 eV on average, and was about as often too wide as too narrow.", "r²SCAN+U+rVV10 can choose the wrong magnetic order, or give one to a crystal that really has none."], "caution": "Some of these results are doubtful; see the notes after them.", "values": {"conductivity_W_per_m_K": null}, "structure": {"cell": {"a": 4.816, "b": 5.573, "c": 11.721, "alpha": 93.82, "beta": 93.57, "gamma": 95.48}, "sites": [["Co", "1a", 0, 0, 0], ["H", "2i", 0.0329, 0.7011, 0.6459], ["H", "2i", 0.1594, 0.6915, 0.842], ["H", "2i", 0.2137, 0.366, 0.9232], ["H", "2i", 0.2794, 0.7268, 0.3897], ["H", "2i", 0.3344, 0.3673, 0.5108], ["H", "2i", 0.3951, 0.916, 0.849], ["H", "2i", 0.4528, 0.2943, 0.0132], ["H", "2i", 0.4963, 0.5691, 0.2988], ["C", "2i", 0.018, 0.8324, 0.5819], ["C", "2i", 0.1903, 0.2054, 0.5066], ["C", "2i", 0.1875, 0.7521, 0.2109], ["C", "2i", 0.2096, 0.0376, 0.5893], ["C", "2i", 0.3945, 0.7362, 0.3122], ["O", "2i", 0.0301, 0.3926, 0.7954], ["O", "2i", 0.2628, 0.8206, 0.8926], ["O", "2i", 0.2489, 0.9081, 0.1408], ["O", "2i", 0.2556, 0.3192, 1.0019], ["O", "2i", 0.4059, 0.0589, 0.6792]], "relaxed_in": "r²SCAN+U+rVV10 (U = 2.3 eV on Co)", "starting_structure": "a measured one from the Crystallography Open Database"}, "ground_state": {"method": "r²SCAN+U+rVV10", "program": "dft", "energy_above_hull_meV_per_atom": 147, "magnetic_order": "ferromagnetic", "kind_of_order_is_decided_in_this_method": false}, "notes_on_the_results": {"notes": ["Those differ slightly, which adds to the error of any difference between the runs, and can by itself fail a check.", "The conductivity isn't settled, since the calculation gives its phonons a mean width of 16.8% of their frequencies, counting none as over 100%, which is too wide for the method, whose limit is 8%. That width may be the method's error, since the crystal has stiff bonds, with phonons up to 3594 cm⁻¹, and where such bonds swing, as in a molecular ion, this method can overstate four-phonon scattering. Without four-phonon scattering, whose calculated rates are unsure once they are so high, the mean width would be 4.4%. The fitted force constants give no imaginary phonon.", "Much of the heat would pass by tunnelling between modes, which this method overestimates in a crystal of weakly bound layers, chains or molecules. The solution itself came to 1.85 W/(m K), as a mean over directions. That and the figures below may be far off, and count as no values. In our tests, crystals that were too anharmonic mostly came out at 0.4 to 0.9 times their measured conductivities, but CuI at 4 times. The force constants were fitted to the forces in 142 randomly displaced supercells, with Born charges found by perturbation theory with PBEsol+U, on the crystal as relaxed in that, with a U of 3.32 eV on Co.", "By direction, the solution came to 2.00 W/(m K) along a, 1.54 along b and 1.93 along c, and its principal values are 1.20, 1.83 and 2.51. The lowest lies 47° from b. The lowest isn't settled, since much of it is tunnelling between modes, which this method overestimates across weakly bound layers or chains. The middle principal value, 1.83, may be too high, since 76% of it is tunnelling between modes, which this method overestimates across weakly bound chains or molecules.", "The heat capacity is 2.06 MJ/(m³ K). In displacements as large as classical thermal motion's, the cubic forces are 14% of the harmonic ones. The strongest bonds set that figure, which says little of a loosely held atom. Over all the modes, most of which carry little heat, the phonons' widths are on average 16.8% of their frequencies, and would be 4.4% without four-phonon scattering. Four-phonon collisions make 39% of the scattering of those that carry the heat.", "Half of the heat is carried by phonons below 53 cm⁻¹, and nine tenths below 266, in a spectrum that reaches 3594 and whose widest gap runs from 1647 to 2980. Half is carried by free paths of over 3.4 nm, in modes that hold 1.3% of the heat capacity. Half is carried by phonons that are faster than 2.4 km/s, and half by those that live longer than 1.4 ps. These medians follow whichever modes still carry the heat, so more scattering can raise them.", "By frequency, in steps of 50 cm⁻¹ from zero, the shares of the heat are 47, 28, 8, 4, 2, 2 and 5%, with 4% above 350. By branch, counted from the lowest at each wavevector, the first 6 carry 24, 25, 13, 9, 4 and 1%, and the other 105 together 24%.", "These are the 8 modes with the largest shares of the heat on this mesh of 147 wavevectors, each with its number of equivalent wavevectors, its frequency, speed and lifetime, and their joint share: branch 1 at q = (1/7, −1/7, 0), ×2, 27 cm⁻¹, 2.7 km/s, 9.0 ps, 3.8%; branch 2 at q = (1/7, 0, 0), ×2, 30 cm⁻¹, 3.3 km/s, 4.9 ps, 3.6%; branch 2 at q = (0, 0, 1/3), ×2, 25 cm⁻¹, 2.6 km/s, 7.5 ps, 3.6%; branch 3 at q = (0, 1/7, 0), ×2, 37 cm⁻¹, 4.5 km/s, 2.9 ps, 3.3%; branch 1 at q = (0, 0, 1/3), ×2, 18 cm⁻¹, 2.0 km/s, 9.0 ps, 2.4%; branch 3 at q = (1/7, −1/7, 0), ×2, 53 cm⁻¹, 3.9 km/s, 2.7 ps, 2.4%; branch 1 at q = (1/7, 0, 0), ×2, 23 cm⁻¹, 2.5 km/s, 5.2 ps, 2.3%; branch 2 at q = (1/7, 0, −1/3), ×2, 29 cm⁻¹, 2.6 km/s, 4.8 ps, 2.0%. The modes nearest Γ also stand for the longer waves that the mesh misses, so their shares, and those of the lowest frequencies, depend on the mesh. The four-phonon rates are sampled at random, so the lifetime and share of a mode that is scattered mostly that way can be far off.", "It would be 28% higher without four-phonon scattering, the same with one isotope of each element, and the same by relaxation times, which treat every collision as resisting the flow. Tunnelling between modes gives 71% of it, or 1.3 W/(m K), which is left out of the shares of the heat above. Our own correction for the longest sound waves, which phono3py's mesh samples poorly, gives 5% of the conductivity. In grains of 100 nm, whose walls scatter every phonon, it is 1.81 W/(m K), or 98% as much. That includes 1.3 W/(m K) of tunnelling, which was calculated again with the walls' scattering added to the modes' widths. Of the heat in those grains, tunnelling aside, half is carried below 54 cm⁻¹ and nine tenths below 291, and the lowest three branches carry 59%. Tunnelling isn't calculated again for the mean values without four-phonon scattering and with one isotope of each element, but is held at 1.3 W/(m K).", "By the fitted force constants, the lowest optical mode at Γ is 54 cm⁻¹, with 41% of its kinetic energy on C (13% on C2 and 13% on C1), 35% on O (11% on O5) and 19% on Co; and the lowest mode of the waves that double the cell, at q = (0, 0, 1/2), is 24 cm⁻¹, moving the atoms mostly along b, with 55% of its kinetic energy on O (14% on O3 and 14% on O4), 29% on Co and 12% on C. Under 40 cm⁻¹ the fit can be off by tens of cm⁻¹, and can hide a weak instability. A mode can be low because its atoms are heavy, so these shares needn't show which atom is held most loosely.", "At 300 K its phonons are strongly damped. Heat then also shifts their frequencies, which is left out, and can change the value by a third or more. The widths and the four-phonon share may be too high, and the conductivity too low, since the crystal has stiff bonds, with phonons up to 3594 cm⁻¹, and where such bonds swing, as in a molecular ion, this method can overstate four-phonon scattering. Hydrogen's zero-point motion is large, and its effect on the force constants is left out. In our test, r²SCAN gave LiH 1.5 times its measured conductivity, and NaH 3 times a pressed pellet's.", "In its harmonic spectrum, by frozen waves, a mode at Γ or on the zone's boundary is too soft, beside the calculation's noise, to be sure of its frequency or that it's real.", "The remaining notes are on the crystal's structure and ground state.", "Its volume ends 6% smaller than in the measured structure from which it began. The calculation leaves out thermal and zero-point expansion.", "The lowest calculated mixture of competing phases rests on the fitted energy of Co, with which that metal's compounds are usually off by 0.1 eV for each of its atoms, and seldom by over 0.3. Alloys and other metal-rich compounds of Co are left out in r²SCAN+U+rVV10, and one of them might lower the mixture.", "The magnetic order is undecided, since the lowest states are too close to rank with confidence."]}, "run_times": {"this_property": ["Drawing of randomly displaced supercells: 8 s on 4 vCPUs (Intel Xeon).", "r²SCAN+U+rVV10 single point, 144 runs (spin-polarised): from 12 s (111 atoms, 4 k-points) to 5.1 min (185 atoms, 3 k-points) on 16 vCPUs, summing to 3.3 h.", "r²SCAN+U+rVV10 single point, 2 runs (3 k-points, spin-polarised): 4.7 min (111 atoms) and 8.1 min (148 atoms) on 16 vCPUs (AMD EPYC).", "PBEsol+U single point, 2 runs (37 atoms, 32 k-points, spin-polarised): 9 to 15 s each on 16 vCPUs.", "PBEsol+U search for the lowest filling of the orbitals (37 atoms, 9 k-points, spin-polarised, light settings): 3.0 min on 4 vCPUs (Intel Xeon).", "PBEsol+U relaxation, 3 runs (37 atoms, spin-polarised): from 15 s (30 k-points, 2 steps) to 2.3 min (32 k-points, 19 steps) on 16 vCPUs (Intel Xeon), summing to 3.2 min.", "PBEsol+U single point with band energies, 3 runs (37 atoms, 144 k-points, spin-polarised): from 18 s (bands at 15 k-points) to 59 s (bands at 131 k-points) on 16 vCPUs, summing to 1.7 min.", "PBEsol+U DFPT permittivity and Born charges with their ground state (37 atoms, 48 k-points, further k-points of its own for the field's response, spin-polarised): 5.7 min on 16 vCPUs (Intel Xeon).", "phono3py and FourPhonon, phonon Boltzmann transport with three-phonon scattering and randomly sampled four-phonon processes, after a fit of force constants to given forces (37 atoms, 147 three-phonon q-points): 40 min on 32 vCPUs (Intel Xeon).", "Together these used 81 vCPU-hours."]}}